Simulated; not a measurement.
{"formula": "EuNi6S8", "space_group": "R-3", "property": "Mössbauer parameters", "of": {"nucleus": "151Eu"}, "method": {"name": "r²SCAN", "program": "dft", "known_error": "In our tests its isomer shifts missed 26 measured ones by 1.3 mm/s on average, of a range of 14."}, "notes": ["The parameters are for atoms at rest. Velocities are for the γ ray of 21.54 keV. The coupling is eQVzz, for the ground level's tabulated quadrupole moment Q of +903 mb (Stone, IAEA, INDC(NDS)-0833, 2021).", "The isomer shift is against EuF₃, from the density at the nucleus by a straight line that is fitted to the measured shifts of 26 sites. It spreads the shifts of Eu(II) about half as widely again as they are measured. For Eu(III) it has held only in oxides and a fluoride. Beside Cl and Br, r²SCAN left that ion partly divalent, and its shift 4 mm/s too low. We haven't compared this nucleus's calculated couplings with measured ones.", "Spin–orbit coupling is left out, which can move the gradients at and beside Eu. In our tests it moved some heavy elements' by next to nothing, and Bi's in Bi₂Se₃ by over half.", "The gradients are those of the magnetic state, whose order, uneven filling of the orbitals or slight distortion can give a site a gradient or an asymmetry that the structure's symmetry forbids.", "In a metal, Eu that is really trivalent or of intermediate valence can come out too nearly divalent, with a shift that is several mm/s too low.", "The remaining notes are on the crystal's structure and ground state.", "r²SCAN can make the volume of a compound of divalent Eu 5% too small.", "r²SCAN can choose the wrong magnetic order in a metal."], "caution": "The crystal's structure or ground state is in some doubt; see the notes after the results.", "values": {"sites": {"Eu": {"isomer_shift_mm_per_s": -10.7, "quadrupole_coupling_mm_per_s": -13.59, "Vzz_1e21_V_per_m2": -10.8, "asymmetry": 0, "Vzz_axis": "along c (towards a neighbouring S)"}}}, "structure": {"cell": {"a": 8.861, "c": 10.948}, "sites": [["Eu", "3a", 0, 0, 0], ["Ni", "18f", 0.0223, 0.1977, 0.3915], ["S", "6c", 0, 0, 0.2594], ["S", "18f", 0.0266, 0.4012, 0.2465]], "relaxed_in": "r²SCAN", "starting_structure": "a calculated one from the Materials Project"}, "ground_state": {"method": "r²SCAN", "program": "dft", "energy_above_hull_meV_per_atom": 92, "magnetic_order": "ferromagnetic"}, "notes_on_the_results": {"notes": ["No hyperfine field is given, since in our tests at Eu and Gd its contact part was 3 to 8 times the whole measured field.", "The remaining notes are on the crystal's structure and ground state.", "r²SCAN puts europium's filled 4f states too high, which often closes a gap, and then makes its magnetic order unreliable. In that functional the crystal's electrons nearly fill whole bands, so the real one may well be a semiconductor."]}, "run_times": {"this_property": ["r²SCAN single point with electric field gradients, 2 runs (15 atoms, spin-polarised): 74 s (432 k-points) and 1.7 min (686 k-points) on 16 vCPUs (AMD EPYC)."]}}